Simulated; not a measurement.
{"formula": "MgGaTiO4", "space_group": "P4_122", "property": "altermagnetism and spin splitting", "method": {"name": "r²SCAN+U (U = 1.4 eV on Ti)", "program": "dft", "known_error": "Its classing of a given order agreed with a second analysis for all 137 antiferromagnets in our tests, and r²SCAN overstated the largest splitting by 40% in the one metal that we set against photoemission (Yang et al., arXiv:2405.12575)."}, "notes": ["These values belong to the calculated collinear order, which may well not be the real one, and another order would have others.", "The remaining notes are on the crystal's structure and ground state.", "r²SCAN+U can choose the wrong magnetic order, or give one to a crystal that really has none.", "A U can give moments to a compound with one d electron that really has none, as it does the metal SrVO₃, and VO₂, whose ions really pair."], "caution": "Some of these results are doubtful; see the notes after them.", "structure": {"cell": {"a": 5.931, "c": 8.414}, "sites": [["Mg", "4a", 0, 0.2449, 0], ["Ga", "4c", 0.2478, 0.2478, 0.375], ["Ti", "4b", 0.5, 0.2456, 0], ["O", "8d", 0.0091, 0.2544, 0.7528], ["O", "8d", 0.2543, 0.4941, 0.9954]], "relaxed_in": "r²SCAN+U (U = 1.4 eV on Ti)", "starting_structure": "a calculated one from the Open Quantum Materials Database"}, "values": {"is_altermagnet": true, "largest_spin_moment_within_a_sphere_μB": 0.67, "wave_type": "d", "mean_splitting_in_the_top_1_eV_of_filled_states_eV": 0.059, "mean_splitting_in_the_bottom_1_eV_of_empty_states_eV": 0.017, "largest_splitting_in_those_filled_states_eV": 0.318, "is_clearly_below_other_sorts_of_order": false, "best_other_order_less_best_altermagnet_meV_per_magnetic_atom": 0.2}, "ground_state": {"method": "r²SCAN+U", "program": "dft", "energy_above_hull_meV_per_atom": 30, "magnetic_order": "antiferromagnetic"}, "notes_on_the_results": {"notes": ["In the calculated order, spins are opposed in all of the Ti–Ti pairs at 3.00 Å. The real crystal's pattern can be another.", "It is an altermagnet, of d-wave type. No translation or inversion takes one spin's atoms to the other's, but a fourfold screw rotation does. So the two spins' bands are split, with a sign that changes across two surfaces through Γ. Of the orders that were searched, the best that isn't an altermagnet lies within 0.5 meV per Ti of it, which is too close to rank. That compares the best order of each sort on the structure and k-points of the search's rougher runs, and so leaves out what each gains by relaxing. An order that alternates from cell to cell is no altermagnet. For each of the 5 distinct ways to double the cell, the one that is most like this order was also run, with no atom moved from this order's own relaxed structure. The lowest of those, which alternates across the (100) planes, lies within 0.5 meV per Ti of it, which is too close to rank. The energy that is given for the best other order counts the lowest of the doubled cells too.", "The splittings leave out spin–orbit coupling, and are between each band and the same band of the other spin at its k-point. A mean splitting is over a mesh of 251 k-points that is skewed to keep off the planes where symmetry allows no splitting. The largest splitting found in the top 1 eV of the filled states is 0.32 eV, between −0.47 and −0.15 eV from the valence top, at X. Bands are paired in order of energy, which understates a splitting where they cross."]}, "run_times": {"this_property": ["r²SCAN+U single point with band energies (28 atoms, 150 k-points, bands at 125 k-points, spin-polarised): 71 s on 16 vCPUs (AMD EPYC).", "r²SCAN+U single point, 6 runs (spin-polarised): from 19 s (28 atoms, 64 k-points) to 59 s (56 atoms, 32 k-points) on 16 vCPUs (AMD EPYC), summing to 4.1 min.", "Together these used 85 vCPU-minutes."]}}